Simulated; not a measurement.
{"formula": "AlSb", "space_group": "F-43m", "property": "the optical frequencies, with the atoms that move in each", "method": {"name": "lattice dynamics at Γ, starting from the crystal as relaxed in rev-vdW-DF2", "program": "VASP 6.6.1", "run_in": "rev-vdW-DF2", "as_run": ["VASP calculated the vibrations at Γ from displacements in rev-vdW-DF2, for the relaxed crystal."], "in_general": "The harmonic frequencies at the zone centre of the primitive cell are calculated in the ground state's own method and magnetic order, for a metal or an insulator. They leave out the longitudinal shift, anharmonicity and the rest of the zone, so they can't show that a crystal is stable. Against 15 or more crystals' measurements, r²SCAN's and HSE06's highest frequency was typically 2 or 3% off, more if soft. Our DFT code gives the force constants, or VASP the forces on displaced atoms, from which our own scripts take them. The scripts impose the crystal's symmetry and the acoustic sum rule, and find the modes."}, "notes": ["VASP calculated the vibrations at Γ from displacements in rev-vdW-DF2, for the relaxed crystal."], "structure": {"cell": {"a": 6.195}, "sites": [["Al", "4a", 0, 0, 0], ["Sb", "4c", 0.25, 0.25, 0.25]], "relaxed_in": "rev-vdW-DF2", "starting_structure": "a measured one from the Crystallography Open Database"}, "values": {"lowest_optical_vibration_at_Γ_in_cm⁻¹": 307, "highest_vibration_at_Γ_without_the_longitudinal_shift_in_cm⁻¹": 307}, "notes_on_the_results": {"notes": ["Optical vibrations at Γ in cm⁻¹: 307 (×3). Its kinetic energy is 82% Al and 18% Sb. In a polar crystal these are the transverse frequencies.", "Each element's frequency in cm⁻¹, if one of its atoms moved in every primitive cell, all in step, with the other atoms held, as a root mean square over sites and directions: Al 278 and Sb 131. The root mean square of all the frequencies at Γ, with the three acoustic ones as zero, is 217 cm⁻¹."]}, "run_times": {"this_calculation": ["VASP, rev-vdW-DF2 forces in one displaced cell for Γ phonons, 2 runs (2 atoms, 7×7×7 k-mesh): 22 to 25 s each on 16 vCPUs."]}}